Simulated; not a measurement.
{"film": "amorphous Ga–Zn oxide (Ga:Zn = 2:1)", "defect": "one added H", "method": "Plane-wave PAW DFT in VASP 6.6.1, with the potentials In_d, Ga_d_GW, Zn, O and H, at 450 eV, in a periodic amorphous cell of about 72 metal atoms, made self-consistent at the one k-point (¼, ¼, ¼). Each run begins with a rough one in PBEsol, which in a charged cell gives a BRMIX warning, as it starts from neutral atoms. Every run is a single point at a structure that r²SCAN relaxed in our DFT code, in a cell that a learned potential had quenched. A defect's structure is a minimum from a search about one site. It needn't be the lowest there, nor its charge the stable one. The cell has one defect for about 100 O, and a uniform background cancels any charge. Its O are matched to the perfect film's by the least movement, which also names any vacant site, and a distance from the defect is from the nearest of that site and its H. The O K edge is the absorption of X-rays by one O's 1s electron, in the dipole approximation, as the mean of three polarisations. The cell is made self-consistent, without spin, with a whole 1s electron or half of one taken from that O and from the cell, in the meta-GGA r²SCAN or LAK. With that density held, the empty levels are found at four special k-points. A line's energy is its level, plus the cost in total energy of the whole hole in the same functional, plus one constant for each method, which puts crystalline ZnO's highest peak at 537.6 eV, the median of seven published spectra, which span 1.1 eV. Lines are Gaussians, 1 eV wide at half height, and there are no vibrations or excitations of a second electron. Everything is for 528 to 548 eV. The edge is where the cross-section first reaches 0.25 Mb, the mean energy is weighted by it, and a peak is a maximum that stands out by 3% of the highest. An initial-state shift is the depth of r²SCAN's 1s level with no hole, less the mean in the perfect cell. For that, the levels of the half of the atoms that lie furthest from the defect are aligned with the perfect cell's. The O is the hydroxyl's, or at a vacancy the one within 4 Å whose level the vacancy changes most, up or down. It's compared with the O at the same site of the perfect film. A film's spectrum would be the mean over all its O. The initial-state shifts aren't corrected for the charged defect's periodic images or background. In, Ga and Zn count as bonded to O within 2.65, 2.35 and 2.5 Å, and to H within 2.45, 2.2 and 2.25, and H to O within 1.3.", "film's_making": "The film is modelled by 8 cubic, periodic and stoichiometric cells of 168 atoms, with no surface and no hydrogen of their own. A learned potential cooled each from a melt, at 10 K/ps from 1,900 to 700 K, at no pressure. r²SCAN relaxed the cells to zero pressure, though a cube keeps a shear stress of about 1 GPa, and aged them: it put a vacancy (neutral, and +2) or a proton at each O, or a hydride beside each metal atom, relaxed, undid that and relaxed again, and kept any form that was over 0.04 eV lower with no O–O or metal–metal bond. A wider search can still find lower ones. A sputtered or ALD film isn't made so, and its structure may differ.", "known_errors": "At three sites in r²SCAN with a whole hole, a 3×3×3 mesh in place of the four k-points changed the cross-section by 1% on average, and moved the edge and peaks by at most 0.1 eV, though a faint peak can come or go. No larger cell was tried, and no second code has repeated a spectrum.", "lab_check": "Six measured peaks of crystalline β-Ga₂O₃, In₂O₃ and Mg(OH)₂ were compared with our nearest ones. On the scale that we had fixed beforehand, from the highest peaks of ZnO and MgO, r²SCAN's with a whole hole were 1.0 eV off on average, or 30% of the peaks' spacing, which misses our bar of 15%. That matched different peaks of MgO, so after seeing the spectra we set the scale here on ZnO alone. On it the miss is 0.5 eV (15%) with a whole hole in either functional, which is no fresh test. Half a hole does as well on the oxides, but gives no separate first peak in the hydroxide. The heights weren't checked, and we found no measured spectrum of a film like these or of a defect.", "series": "O K edges: added H atoms in amorphous Ga–Zn oxide (Ga:Zn = 2:1)", "cell": {"name": "cell 7, site 140", "atoms_with_no_defect": "Ga48 Zn24 O96", "side_Å": 12.9, "film's_density_g/cm³": 5.08}, "charge": "+1", "hydrogen_is": "a hydroxyl", "atoms_within_4_Å_of_the_defect_or_described_below,_by_their_numbers_in_this_cell,_xyz_in_Å": "H 168: 0.00 0.00 0.00; O 105: -0.06 -0.77 0.59; O 72: -0.27 0.88 -1.77; Ga 14: 0.69 -2.15 -0.45; Ga 7: -2.06 -0.83 1.35; O 131: -2.59 -0.43 -0.37; Ga 12: -2.06 1.01 -1.41; O 140: 2.45 -1.58 -0.29; O 76: -0.18 -2.08 -2.12; Ga 32: -0.07 -0.44 -3.11; O 133: 0.61 0.86 3.05; Zn 57: 1.36 1.95 -2.29; Ga 40: 0.46 -0.97 3.12; O 97: -2.27 0.81 2.30; O 163: -0.36 2.99 1.61; O 117: -1.08 -1.84 2.67; O 99: 2.96 1.24 -1.24; Ga 37: -0.94 1.93 2.99; O 148: 1.71 -2.30 2.45; Ga 45: 3.50 -0.48 -1.38; O 93: -2.71 2.68 -0.68; Ga 18: 3.17 -1.70 1.46; O 104: 1.52 0.31 -3.57; O 164: 0.44 3.81 -0.79; Ga 30: 1.19 3.67 0.89; O 142: 0.68 -3.91 0.00; Zn 62: 2.48 1.49 2.73", "about_this_form": ["The film doesn't go back once this defect is undone, so its changes include a lasting rearrangement."], "O": "atom 105", "is": "a hydroxyl's O", "neighbours_(and_how_many_O_each_metal_has)": "Ga at 1.89 Å (4 O), Ga at 2.14 Å (5 O); H at 0.979 Å", "from_the_defect_Å": 0.98, "in_the_perfect_film": "Ga at 1.86 Å (4 O), Ga at 1.86 Å (4 O), Ga at 2.04 Å (5 O)", "moved_from_there_Å": 0.86, "initial-state_shift_in_r²SCAN_eV": 0.69, "of_which_the_change_from_the_perfect_film_eV": 0.7, "absorption_in_the_perfect_film": {"cross-section_in_Mb_at_every_0.5_eV_from_528_eV": {"r²SCAN, whole hole": "0.00 0.00 0.00 0.00 0.00 0.00 0.00 0.02 0.07 0.20 0.46 0.71 0.88 1.09 1.19 1.08 1.01 0.94 0.82 0.75 0.74 0.73 0.67 0.63 0.64 0.62 0.60 0.54 0.47 0.44 0.45 0.43 0.38 0.32 0.29 0.29 0.29 0.29 0.29 0.28 0.28", "r²SCAN, half a hole": "0.00 0.00 0.00 0.00 0.00 0.00 0.01 0.04 0.09 0.21 0.35 0.47 0.64 0.90 1.02 1.10 1.21 1.15 0.99 0.91 0.93 0.95 0.88 0.84 0.82 0.80 0.80 0.75 0.67 0.63 0.60 0.54 0.46 0.40 0.38 0.37 0.35 0.34 0.33 0.32 0.32", "LAK, whole hole": "0.00 0.00 0.00 0.00 0.00 0.00 0.01 0.03 0.09 0.24 0.48 0.69 0.87 1.09 1.18 1.08 0.99 0.90 0.76 0.70 0.73 0.71 0.62 0.58 0.58 0.59 0.57 0.53 0.48 0.44 0.44 0.41 0.37 0.32 0.29 0.29 0.29 0.29 0.28 0.28 0.27"}, "peaks_in_eV_(and_Mb)": {"r²SCAN, whole hole": "534.9 (1.19)", "r²SCAN, half a hole": "536.1 (1.22), 538.3 (0.96)", "LAK, whole hole": "534.9 (1.19)"}, "edge_eV": {"r²SCAN, whole hole": 532.61, "r²SCAN, half a hole": 532.65, "LAK, whole hole": 532.53}, "mean_energy_eV": {"r²SCAN, whole hole": 538.63, "r²SCAN, half a hole": 539.12, "LAK, whole hole": 538.6}}, "absorption_with_the_defect": {"cross-section_in_Mb_at_every_0.5_eV_from_528_eV": {"r²SCAN, whole hole": "0.00 0.00 0.00 0.00 0.00 0.00 0.00 0.00 0.00 0.02 0.08 0.19 0.37 0.55 0.80 1.24 1.62 1.45 1.06 0.88 0.88 0.88 0.87 0.90 0.91 0.81 0.61 0.51 0.53 0.54 0.46 0.37 0.34 0.35 0.37 0.37 0.37 0.36 0.36 0.36 0.35", "r²SCAN, half a hole": "0.00 0.00 0.00 0.00 0.00 0.00 0.00 0.00 0.01 0.02 0.07 0.16 0.28 0.38 0.49 0.73 0.95 1.06 1.08 1.06 1.03 0.93 0.91 1.10 1.33 1.25 0.98 0.85 0.83 0.77 0.62 0.51 0.47 0.47 0.46 0.46 0.46 0.43 0.42 0.41 0.40", "LAK, whole hole": "0.00 0.00 0.00 0.00 0.00 0.00 0.00 0.00 0.00 0.02 0.09 0.19 0.35 0.56 0.89 1.36 1.62 1.33 0.96 0.82 0.81 0.84 0.88 0.90 0.88 0.76 0.59 0.50 0.52 0.53 0.47 0.38 0.34 0.36 0.38 0.37 0.37 0.35 0.34 0.34 0.35"}, "peaks_in_eV_(and_Mb)": {"r²SCAN, whole hole": "536.1 (1.63)", "r²SCAN, half a hole": "536.8 (1.09), 540.1 (1.34)", "LAK, whole hole": "536.0 (1.62), 539.5 (0.90)"}, "edge_eV": {"r²SCAN, whole hole": 533.68, "r²SCAN, half a hole": 533.89, "LAK, whole hole": 533.71}, "mean_energy_eV": {"r²SCAN, whole hole": 539.33, "r²SCAN, half a hole": 540.13, "LAK, whole hole": 539.31}}, "change_from_the_perfect_film_eV": {"edge": {"r²SCAN, whole hole": 1.08, "r²SCAN, half a hole": 1.24, "LAK, whole hole": 1.18}, "mean energy": {"r²SCAN, whole hole": 0.7, "r²SCAN, half a hole": 1.01, "LAK, whole hole": 0.71}}, "run_times": ["r²SCAN ground state, with core levels and field gradients, in VASP, 2 runs (168 to 169 atoms): 568 to 782 s each on 16 vCPUs (AMD EPYC).", "r²SCAN single point with a core hole, and its absorption at that density, in VASP, 2 runs (168 to 169 atoms): 1,299 to 1,718 s each on 16 vCPUs (AMD EPYC).", "r²SCAN single point with half a core hole, and its absorption at that density, in VASP, 2 runs (168 to 169 atoms): 1,095 to 1,723 s each on 16 vCPUs (AMD EPYC).", "LAK single point with a core hole, and its absorption at that density, in VASP, 2 runs (168 to 169 atoms): 1,270 to 3,182 s each on 16 vCPUs (AMD EPYC).", "LAK ground state, with core levels and field gradients, in VASP, 2 runs (168 to 169 atoms): 659 to 800 s each on 16 vCPUs (AMD EPYC, Intel Xeon)."]}